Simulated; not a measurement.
{"formula": "YZr4O9", "space_group": "P1", "property": "a calculation that gave no result", "of": {"calculation": "magnetocrystalline anisotropy", "settings": {"functional": "r2SCAN", "self-consistent": false}}, "method": {"name": "magnetocrystalline anisotropy, for the crystal as relaxed in r²SCAN", "program": "dft"}, "notes": ["The remaining notes are on the crystal's structure and ground state.", "r²SCAN can choose the wrong magnetic order, or give one to a crystal that really has none."], "caution": "The crystal's structure or ground state is in some doubt; see the notes after the results.", "structure": {"cell": {"a": 5.193, "b": 6.144, "c": 6.252, "alpha": 80.55, "beta": 69.04, "gamma": 67.4}, "sites": [["Y", "1a", 0, 0, 0], ["Zr", "1a", 0.2536, 0.4237, 0.2126], ["Zr", "1a", 0.3607, 0.8475, 0.4292], ["Zr", "1a", 0.6423, 0.2449, 0.5503], ["Zr", "1a", 0.7587, 0.6566, 0.7957], ["O", "1a", 0.0544, 0.1662, 0.2788], ["O", "1a", 0.2235, 0.4902, 0.548], ["O", "1a", 0.3895, 0.7348, 0.1248], ["O", "1a", 0.4248, 0.9717, 0.7242], ["O", "1a", 0.5731, 0.0855, 0.2925], ["O", "1a", 0.6477, 0.3435, 0.8847], ["O", "1a", 0.7289, 0.5792, 0.4826], ["O", "1a", 0.9488, 0.935, 0.6652], ["O", "1a", 0.9968, 0.6279, 0.0086]], "relaxed_in": "r²SCAN", "starting_structure": "a calculated one from the Materials Project"}, "ground_state": {"method": "r²SCAN", "program": "dft", "energy_above_hull_meV_per_atom": 83, "magnetic_order": "ferromagnetic", "kind_of_order_is_decided_in_this_method": false}, "notes_on_the_results": {"notes": ["The anisotropy is not settled, since second variation couldn't be solved, and self-consistent runs alone aren't made for an order of so low a symmetry. The finest k-mesh has 96 points, with a smearing of 0.05 eV.", "The remaining notes are on the crystal's structure and ground state.", "The magnetic order is undecided, since the lowest states are too close to rank with confidence.", "The gap depends on the order: in r²SCAN and on the same k-points, another state, with opposed spins and no net moment, has a gap that is 0.12 eV wider.", "In r²SCAN, a gap as narrow as this crystal's is often half the real one, or less."]}, "run_times": {"this_calculation": ["r²SCAN single point with force-theorem magnetic anisotropy, stopped by an error (14 atoms, 96 k-points, spin-polarised): 46 s on 16 vCPUs (AMD EPYC).", "r²SCAN single point (14 atoms, 96 k-points, spin-polarised): 24 s on 16 vCPUs (AMD EPYC).", "pymatgen, Ewald sums of magnetic dipoles: 1 s on 4 vCPUs (AMD EPYC).", "Together these used 19 vCPU-minutes."]}}